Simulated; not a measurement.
{"formula": "ErAuPb", "space_group": "F-43m", "property": "plasma frequency and Fermi velocity", "method": {"name": "r²SCAN", "program": "Our DFT code and BoltzTraP2 26.3.1", "known_error": "In our tests on 28 metals, its plasma frequencies missed the measured ones by 13% in the median and were mostly too high, most of all in the magnets Fe and FeSn, at 1.7 and 2.6 times the measured."}, "notes": ["BoltzTraP2 interpolated the bands from 1440 irreducible k-points. The sums over the Fermi surface are at 300 K, without spin–orbit coupling. The plasma frequency is Drude's, unscreened. All electrons are taken to have one mean free path λ, which isn't calculated. Correlations that make electrons heavier are left out.", "The remaining notes are on the crystal's structure and ground state.", "Er is calculated as trivalent, with its 4f electrons held in the core, so their moment and levels are left out. Its PAW file is pslibrary's, regenerated with an added f projector that was set by agreement with VASP.", "The ground state's values with spin–orbit coupling are our DFT code's without it, plus the changes that VASP finds in r²SCAN, since our DFT code can't add it with our PAW files that hold 4f electrons in the core."], "caution": "Some of these results are doubtful; see the notes after them.", "values": {"plasma_frequency_eV": 0.39, "rms_fermi_velocity_1e5_m_per_s": 2.3, "resistivity_times_mean_free_path_1e-16_ohm_m2": 812}, "structure": {"cell": {"a": 6.739}, "sites": [["Er", "4a", 0, 0, 0], ["Au", "4c", 0.25, 0.25, 0.25], ["Pb", "4b", 0.5, 0.5, 0.5]], "relaxed_in": "r²SCAN", "starting_structure": "a measured one from the Crystallography Open Database"}, "ground_state": {"method": "r²SCAN", "program": "our DFT code", "energy_above_hull_meV_per_atom": 0, "magnetic_order_without_4f_moments": "none"}, "notes_on_the_results": {"notes": ["In this method it has few carriers, whose number rests on a slight overlap of the bands, so these figures are only rough.", "The remaining notes are on the crystal's structure and ground state.", "The ground state's bands, in r²SCAN, touch or overlap only slightly, and that functional can close a real gap."]}, "run_times": {"this_property": ["Our DFT code, r²SCAN single point with band energies, 8 runs (3 atoms, 8×8×8 k-mesh): from 7 s (bands at 45 k-points) to 14 s (bands at 320 k-points) on 4 vCPUs (AMD EPYC), summing to 90 s.", "Our DFT code, r²SCAN single point with band energies (3 atoms, 8×8×8 k-mesh, bands at 1,440 k-points): 10 s on 16 vCPUs (AMD EPYC).", "BoltzTraP2, band interpolation and Boltzmann transport, 5 runs (3 atoms, 4 bands): from 4 s (45 irreducible k-points) to 31 s (1,440 irreducible k-points) on 4 vCPUs (AMD EPYC), summing to 52 s.", "Together these used 12 vCPU-minutes."]}}